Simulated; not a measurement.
{"formula": "SrLaMg2Co", "space_group": "P4/mmm", "property": "orbital make-up of the electronic states", "method": {"name": "r²SCAN, with Löwdin's projections of the states", "program": "our DFT code", "known_error": "In our tests on 61 crystals, our DFT code and VASP agreed within 0.05 eV on a centre and 1 point on a share nine times in ten, but another choice of orbitals often changes a share by 10 to 60% of itself, and typically moves a centre by 0.1 eV, or by 0.3 for an early metal's d and 0.7 for a metal's p."}, "notes": ["Our DFT code projects the states on free atoms' orbitals, made orthogonal by Löwdin's method, and our own script averages over energy, so counts and shares are approximate.", "A shell's centre is the mean energy of the middle 80% of its filled states, over all its element's atoms, and its marks are the means around their 10% and 90% points. Its count includes its share of the bonds, so a formally empty shell has one too.", "Energies are from the Fermi level, and states are counted down to −12 eV, or −17 for La 5d. A shell may have gaps between its marks, so its centre is a mean and needn't be a level. Weight in a distant band can pull a mark far out, and the centre too.", "Densities of states are of both spins, and are converged to about 5%, except beside narrow peaks and in dips. Those at the Fermi level are averaged over about 0.1 eV, so beside a steep edge they take in its tail.", "The rest of the states lies in shells that aren't named, such as most elements' outer s, or in no orbital, as between the atoms. Most metals' empty p shells aren't projected on, so their neighbours' counts and shares take in part of that weight.", "The empty d shell of Sr is projected on for the shares, and not for the counts.", "The d shells of Sr and La are wide enough to take in part of the neighbours' states, so their weight in the filled states and at the Fermi level can be too high.", "The f shell of La is empty in the free atom, so its count is mixed in from other states, and its weight in the filled states and at the Fermi level depends much on the projection.", "The remaining notes are on the crystal's structure and ground state.", "r²SCAN puts the magnetic metals Cr, Fe and Co too low in energy beside many of their compounds, so one that has been made can seem unstable, most of all where that element is among its competing phases.", "r²SCAN can give a metal moments that are too large, or that the real one lacks, and can choose the wrong order."], "values": {"filled_shells": {"La 5d": {"electrons_per_atom": 3.1, "centre_eV": -1.58, "lower_mark_eV": -2.9, "upper_mark_eV": -0.3}, "La 4f": {"electrons_per_atom": 0.2, "centre_eV": -1.03, "lower_mark_eV": -2.1, "upper_mark_eV": -0.2}, "Co 3d": {"electrons_per_atom": 8.0, "centre_eV": -1.72, "lower_mark_eV": -2.4, "upper_mark_eV": -0.7}}, "states_at_the_fermi_level_per_eV_per_atom": 0.52, "mean_states_per_eV_per_atom_in_ranges_from_the_fermi_level": {"−1.5 to 0 eV": 0.93, "−0.3 to 0 eV": 0.62, "0 to 0.3 eV": 0.49, "0 to 1.5 eV": 0.73}, "shares_at_the_fermi_level_percent": {"Sr 4d": 23, "La 5d": 23, "Co 3d": 16, "La 4f": 4, "the rest": 33}, "states_at_the_fermi_level_per_eV_per_atom_of_its_element": {"Sr 4d": 0.6, "La 5d": 0.6, "La 4f": 0.1, "Co 3d": 0.42}}, "structure": {"cell": {"a": 5.33, "c": 4.984}, "sites": [["Sr", "1a", 0, 0, 0], ["La", "1c", 0.5, 0.5, 0], ["Mg", "2e", 0, 0.5, 0.5], ["Co", "1d", 0.5, 0.5, 0.5]], "relaxed_in": "r²SCAN", "starting_structure": "a calculated one from the Alexandria database"}, "ground_state": {"method": "r²SCAN", "program": "our DFT code", "energy_above_hull_meV_per_atom": 98, "magnetic_order": "antiferromagnetic"}, "notes_on_the_results": {"notes": ["Within 1.5 eV of the Fermi level the density of states, per eV and atom and averaged over about 0.1 eV, is highest (2.15) at the lower end of that range. Within 1.5 eV of the Fermi level it is lowest (0.46) at +0.15 eV."]}, "run_times": {"this_property": ["Our DFT code, r²SCAN single point with density of states, 2 runs (10 atoms, 7×7×7 k-mesh, 13×13×13 k-mesh for the density of states, spin-polarised): 43 to 49 s each on 16 vCPUs (AMD EPYC).", "Of these, the runs added for the analysis of the shells (methods run: r²SCAN) used 11 vCPU-minutes.", "Of these, the runs added for the analysis of the Fermi level (methods run: r²SCAN) used 13 vCPU-minutes.", "A calculation may also rest on runs that weren't added for it."]}}